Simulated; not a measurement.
{"formula": "BaClF", "space_group": "P4/nmm", "property": "sound speeds, the Debye temperature, and rough estimates of the thermal conductivity", "method": {"name": "Christoffel's equation for sound, starting from the crystal as relaxed in r²SCAN+rVV10", "program": "dft", "run_in": "r²SCAN+rVV10", "by_quantity": ["Debye temperature, longitudinal speed of sound, transverse speed of sound: r²SCAN+rVV10, from the elastic constants"], "in_general": "The elastic constants, from strained cells in the ground state's own method, give the speeds and the Debye temperature. Cahill's model gives the conductivity of a glass, and Slack's formula a rough one for the crystal, with no scattering calculated and the anharmonicity guessed from Poisson's ratio. In our test on 51 measured crystals, with r²SCAN's elastic constants, Slack's was typically off by a factor of 2.6, either way. The ground state's own program gives the stresses. Our own scripts fit the elastic constants to them, and apply the published formulas."}, "structure": {"origin_choice": 2, "cell": {"a": 4.375, "c": 7.189}, "sites": [["Ba", "2c", 0.25, 0.25, 0.2048], ["Cl", "2c", 0.25, 0.25, 0.6496], ["F", "2a", 0.75, 0.25, 0]], "relaxed_in": "r²SCAN+rVV10", "starting_structure": "a measured one from the Crystallography Open Database"}, "values": {"longitudinal_sound_speed_of_a_polycrystal_in_km/s": 4.14, "shear_sound_speed_of_a_polycrystal_in_km/s": 2.18, "Debye_mean_of_the_sound_speeds_in_km/s": 2.43, "highest_sound_speed_in_any_direction_in_km/s": 4.22, "lowest_sound_speed_in_any_direction_in_km/s": 1.95, "acoustic_impedance_of_a_polycrystal_in_MRayl": 19.2, "Debye_temperature_from_the_elastic_constants_in_K": 255, "least_lattice_thermal_conductivity_at_300_K_by_Cahill's_model_in_W/(m_K)": 0.56, "lattice_thermal_conductivity_at_300_K_by_Slack's_formula_in_W/(m_K)": 2.8}, "notes_on_the_results": {"notes": ["Sound, from the elastic constants by the DFT code's r²SCAN+rVV10: in a polycrystal 4.14 km/s lengthwise and 2.18 in shear, from a bulk modulus of 50.0 GPa, a shear modulus of 22.0 GPa and a density of 4.63 g/cm³. Its acoustic impedance is 19.2 MRayl.", "The three waves' speeds in km/s are 4.19, 2.42 and 2.18 along a; 3.89, 2.18 and 2.18 along c. Over all directions they range from 1.95 to 4.22.", "Debye temperature: 255 K, from a mean speed of 2.43 km/s, which is over the single crystal's directions and weights the slowest waves most.", "Cahill's model gives 0.56 W/(m K) at 300 K for the conductivity that its lattice would have as a glass, which is roughly the least that it could have.", "Slack's formula gives 2.8 W/(m K) at 300 K, for 6 atoms in the primitive cell and a Grüneisen parameter of 1.82, which is only guessed from Poisson's ratio, 0.31. No scattering of phonons was calculated."]}, "run_times": {"this_calculation": ["r²SCAN+rVV10 relaxation in a fixed cell for the elastic constants, 2 runs (6 atoms, 128 k-points, 5 steps): 9 to 18 s each on 16 vCPUs (AMD EPYC).", "r²SCAN+rVV10 relaxation in a fixed cell for the elastic constants, 2 runs (6 atoms, 128 k-points, 4 steps): 20 s each on 4 vCPUs (AMD EPYC).", "Together these used 9.9 vCPU-minutes."]}}